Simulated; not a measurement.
{"formula": "NiO", "space_group": "Fm-3m", "property": "the elastic constants, and the bulk, shear and Young's moduli, in HSE06", "method": {"name": "small strains in HSE06, starting from the crystal as relaxed in HSE06", "program": "dft", "run_in": "HSE06", "as_run": ["The DFT code strained the relaxed crystal in HSE06. Its stresses aren't corrected for its coarse k-mesh, since r²SCAN may not hold this insulator's state."], "in_general": "The crystal is relaxed in HSE06, with D3 dispersion if its ground state is in HSE06+D3 or has layers, chains or molecules, and strained slightly along each independent direction, in its magnetic order. Each cell's atoms are relaxed on a coarse k-mesh, and r²SCAN's change of stress on a fine one corrects for that, except in magnetic, correlated or nearly gapless insulators. The moduli are Hill's means at 0 K. The DFT code relaxes the crystal and each strained cell's atoms, and gives the stresses. Our own scripts combine them and fit the constants."}, "notes": ["The DFT code strained the relaxed crystal in HSE06. Its stresses aren't corrected for its coarse k-mesh, since r²SCAN may not hold this insulator's state."], "structure": {"cell": {"a": 4.175}, "sites": [["Ni", "4a", 0, 0, 0], ["O", "4b", 0.5, 0.5, 0.5]], "relaxed_in": "HSE06", "starting_structure": "a measured one from the Crystallography Open Database"}, "values": {"bulk_modulus_in_HSE06_in_GPa": 212, "shear_modulus_in_HSE06_in_GPa": 108, "Young's_modulus_in_HSE06_in_GPa": 276}, "notes_on_the_results": {"notes": ["Elastic constants in GPa (atoms relaxed under strains of about 1%, averaged over magnetic domains): C₁₁ = 390, C₁₂ = 123, C₄₄ = 93.3.", "A polycrystal, by Hill's mean: bulk modulus 212 GPa, shear modulus 108 GPa, Young's modulus 276 GPa, Poisson's ratio 0.28."]}, "run_times": {"this_calculation": ["HSE06 relaxation in a fixed cell for the elastic constants, 5 runs (4 atoms, 196 k-points, spin-polarised, 1 step): 14 to 58 s each on 16 vCPUs (Intel Xeon), summing to 2.8 min."]}}